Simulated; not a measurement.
{"formula": "Zn2TiO4", "space_group": "P4_322", "property": "point defect", "of": {"defect": "interstitial H"}, "method": {"name": "DD-RSH-CAM supercell at one k-point, with the atoms held where r²SCAN left them after a search in PBEsol, and corrected for its size", "program": "Our DFT code for the hybrid's energies, with VASP 6.6.1 for the search and the defect's orbitals, our DFT code for the band gap and the permittivities, and pydefect 0.10.1 for the correction", "known_error": "This sort of defect wasn't checked systematically, but donors' levels deeper than 0.1 eV were 0.4 eV from measured ones on average, and anion vacancies' 0.2 eV. Those checks against measurement, and any on this hybrid's levels in the notes, took its energies from VASP, and weren't repeated with our DFT code's, which are used here."}, "notes": ["Charges from +1 to −1 were calculated, in a supercell of 112 atoms whose images lie 11.9 Å apart. There, at one mean-value k-point, away from Γ, VASP relaxed 13 defect structures with PBEsol, and then, with r²SCAN, the best at each charge that the defect held. A relaxation stops, often at its first step in the second functional, once it is predicted to gain under 4 meV more in the first or 8 meV in the second, and that gain is counted. One that runs out of steps may have up to 50 meV left. The size correction (after Kumagai and Oba) uses a static permittivity of 20 to 27 by axis.", "Only its likeliest places were calculated, so a lower one may have been missed. Only the nearest neighbours are listed, so longer bonds may be left out.", "The remaining notes are on the crystal's structure and ground state.", "The gap in r²SCAN is typically 20 to 30% too narrow, by our tests."], "caution": "Some of these results are doubtful; see the notes after them.", "structure": {"cell": {"a": 5.999, "c": 8.38}, "sites": [["Zn", "4a", 0, 0.2432, 0], ["Zn", "4c", 0.2534, 0.2534, 0.625], ["Ti", "4b", 0.5, 0.2376, 0], ["O", "8d", 0.0244, 0.2646, 0.2503], ["O", "8d", 0.265, 0.4844, 0.0168]], "relaxed_in": "r²SCAN", "starting_structure": "a measured one from the Crystallography Open Database"}, "values": {"host_band_gap_eV": 5.62, "stable_charges": [1, 0, -1], "transition_levels": [{"charges": "+1/0", "above_valence_band_eV": 4.5, "below_conduction_band_eV": 1.12}, {"charges": "0/-1", "above_valence_band_eV": 5.5, "below_conduction_band_eV": 0.12}]}, "ground_state": {"method": "r²SCAN", "program": "our DFT code", "energy_above_hull_meV_per_atom": 13, "magnetic_order": "none"}, "notes_on_the_results": {"notes": ["VASP then ran DD-RSH-CAM on four of the defect's structures and on the perfect cell, with the atoms held. Those are the states that were stable in r²SCAN or might become so, and the hybrid hasn't tested any other charge. The valence-band top is the perfect cell's highest level, moved by r²SCAN's step from its k-point to the true top, and the gap of 5.6 eV is DD-RSH-CAM's by our DFT code. DD-RSH-CAM's share of exact exchange falls from 100% at short range to 21% at long range, which is the inverse of the crystal's electronic permittivity, and is half way between at 0.3 Å. Where a band edge is made of d levels whose shell isn't full, DD-RSH-CAM's gap can be far too wide: by 1 to 3 eV in the monoxides from MnO to NiO (Liu et al., 2020, J. Phys.: Condens. Matter 32, 015502). In our tests it is 0.7 eV too wide in TiO₂, whose shell is empty, and in LiCoO₂, whose cobalt has no moment, it is 6.5 eV where HSE06 gives 4.2. Our DFT code then ran each of VASP's DD-RSH-CAM supercells again, with its own PAW files, starting from VASP's spins, and sought no other spin. The hybrid's energies and forces, the potentials for its size corrections and the perfect cell's levels are all our DFT code's. VASP's runs give only the shapes and heights of the defect's orbitals, which decide whether a state counts, and the atoms' shares of the spin.", "As the Fermi level rises through the gap, the defect's charge goes from +1 to 0, then −1. (+1/0) lies 4.50 eV above the valence-band top and 1.12 eV below the conduction-band bottom. (0/−1) lies 5.50 eV above the valence-band top and 0.12 eV below the conduction-band bottom.", "Counting from the valence-band top, the study from r²SCAN's energies, in HSE06's gap of 4.2 eV, has (+1/0) at 3.57 eV; (0/−1) unsettled at 4.13 eV. That puts (+1/0) 0.59 eV below HSE06's conduction-band bottom. That study's energy at a charge of 0 isn't plain r²SCAN's, whose self-interaction tends to spread a carrier. The trapped electron's energy is taken from its orbital, as calculated in the same structure without that carrier.", "At a charge of +1, it has 1 O at 0.98 Å. At a charge of 0, with one unpaired electron and 87% of the atoms' spin on one Ti, it has 1 O at 0.99 Å. At a charge of −1, it has 2 Zn at 1.66 Å.", "At a charge of 0, DD-RSH-CAM leaves a force of 1.1 eV/Å, net of any in the perfect cell, on an atom, so that state might gain up to some tenths of an eV by relaxing. With self-interaction taken out, the study in r²SCAN traps an electron 0.59 eV from the conduction-band bottom, at a charge of 0. Methods can differ by half an eV or more on such a carrier, even on one structure.", "In the study in r²SCAN, the last electron at a charge of −1 is bound hardly more deeply, if at all, than one that traps itself in the perfect crystal, which gains 0.32 eV with its self-interaction avoided. So it may belong or pass to the host, and that charge may not be stable."]}, "run_times": {"this_property": ["Our DFT code, r²SCAN DFPT permittivity and Born charges with their ground state (28 atoms, 64 k-points, further k-points of its own for the field's response): 19 s on 16 vCPUs (AMD EPYC).", "Our DFT code, RPA@r²SCAN dielectric matrix at one q-point with its ground state (28 atoms, 2 k-points, 1,258 empty bands, 150 eV screening cutoff): 36 s on 16 vCPUs (AMD EPYC).", "Our DFT code, DD-RSH-CAM single point (28 atoms, 32 k-points): 91 s on 16 vCPUs (AMD EPYC).", "Our DFT code, DD-RSH-CAM's screened stand-in single point with band energies (28 atoms, 32 k-points, bands at 3 k-points): 2.5 min on 16 vCPUs (AMD EPYC).", "Our DFT code, r²SCAN single point (28 atoms, 36 k-points): 11 s on 4 vCPUs (AMD EPYC 9R45).", "Our DFT code, HSE06 single point with band energies (28 atoms, 32 k-points, bands at 3 k-points): 2.1 min on 16 vCPUs (AMD EPYC).", "Our DFT code, r²SCAN single point with band energies (28 atoms, 64 k-points, bands at 4 k-points): 30 s on 4 vCPUs (AMD EPYC).", "Our DFT code, r²SCAN DFPT Γ-point phonons, permittivity and Born charges with their ground state (28 atoms, 64 k-points, further k-points of its own for the field's response): 11 min on 4 vCPUs (Intel Xeon Platinum 8259CL).", "pydefect, finite-size charge corrections, 18 runs: 2 to 3 s each on 4 vCPUs, summing to 39 s.", "pydefect, finite-size charge corrections, 2 runs: 2 to 3 s each on 16 vCPUs (AMD EPYC).", "Our DFT code, DD-RSH-CAM single point of a supercell, 5 runs (1 k-point): from 11 min (113 atoms) to 55 min (113 atoms, spin-polarised) on 4 vCPUs (Intel Xeon), summing to 2.2 h.", "Its runs, timed or not, include those on the perfect crystal, and the semilocal search for the defect's structures."]}}